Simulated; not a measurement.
{"material": "amorphous SiO₂/largely crystalline HfO₂ with an oxide layer of 75% Dy and 25% Gd", "family": "dipole layers between amorphous silica and largely crystalline hafnia", "design": {"dopant": "Gd", "codopant": "Dy", "share": 75}, "added_cations_1e14_per_cm2": {"Dy": 5.44, "Gd": 1.81}, "method": "Learned potentials made this structure. NEP89 quenched the two films, and PET-MAD relaxed them, and then, with every mass set to 25 u, melted the middle of the stack at 5000 K, held it at 3200 K for 4.5 ps, cooled it to 1400 K in 9 ps and then to 100 K, and relaxed it. r²SCAN in VASP at 420 eV (PAW, Γ point, dipole correction) then relaxed it for up to 12 steps, towards 0.12 eV/Å. Atoms tagged 0 stayed where the potentials put them, and those tagged 2 moved as one body. A threshold shift is the vacuum step of a blank, which is the same stack with a layer of HfO₂, less this stack's. The learned potential is poor for open 4f shells, so it melted Y in place of Dy, and only the DFT relaxation tells the two apart. There Dy is trivalent, with its 4f electrons held in the core, so their levels are left out of the gap. The learned potential is poor for open 4f shells, so it melted Y in place of Gd, and only the DFT relaxation tells the two apart. There Gd is trivalent, with its 4f electrons held in the core, so their levels are left out of the gap. Our DFT code has no PAW file of Eu, Gd or Yb with 4f in the core, so VASP calculated these cells. The undoped ones are our DFT code's.", "check_against_measurements": "This method missed its check: for six elements, differences between mean shifts were 0.32 V off, where 0.25 was allowed and predicting no change gives 0.44. That supports a large change's direction, and not its size. The other quantities are unchecked. Measured with Dy alone, in other stacks: about −0.25 V from a 1 nm cap, of which an unknown share reached the interface (Van Elshocht et al., Journal of Vacuum Science and Technology B 27, 209, 2009). Measured with Gd alone, in other stacks: about −0.35 V from a cap of unknown dose, though +0.11 V without the gate's silicon overlayer (Caraveo-Frescas et al., Applied Physics Letters, 2012).", "limits": "There is no silicon channel, gate metal or fixed charge, and the layer was put at the interface by hand. The potentials have no explicit long-range electrostatics. PET-MAD's energies favour large dipoles more than r²SCAN's do, so it probably exaggerates differences between layers. The slab's free faces can set its gap. The melt's height is fixed by an assumed volume for each oxide, which the added thickness mostly repeats.", "note": "This is one small glass. Its step scatters from glass to glass by 0.6 to 1.2 V, depending on the layer, so only the mean of many is a prediction. A state's shares are of its weight inside VASP's PAW spheres, and another division would give other shares.", "caution": "Some of these results are doubtful; see the notes after them.", "zero_of_the_shifts": "The blank only adds HfO₂ to HfO₂, which should shift nothing, yet its vacuum step lies 0.26 ± 0.05 V from that of the stack with no layer, for an unknown cause. So the zero of these shifts is unsure by about that much, and those from the blank were mostly more negative than the measured ones.", "threshold_shift_of_all_cells_V": {"mean": -0.451, "standard_error": 0.075, "cells": 128, "mean_from_the_stack_with_no_layer": -0.186}, "r2SCAN": {"vacuum_step_hafnia_less_silica_eV": -1.474, "slab_gap_eV": 4.048, "highest_filled_state_shares": {"O": 0.84, "Si": 0.0, "Hf": 0.0, "Dy": 0.15, "Gd": 0.0}, "lowest_empty_state_shares": {"O": 0.14, "Si": 0.0, "Hf": 0.86, "Dy": 0.0, "Gd": 0.0}, "threshold_shift_V": 0.74, "largest_force_left_eV_per_angstrom": 0.109, "dopants": {"Dy": {"effective_coordination_number": 4.97, "oxygen_bond_angstrom": 2.25, "share_of_its_oxygens_on_Si": 0.52, "share_of_its_oxygens_on_Hf": 0.43}, "Gd": {"effective_coordination_number": 4.94, "oxygen_bond_angstrom": 2.283, "share_of_its_oxygens_on_Si": 0.8, "share_of_its_oxygens_on_Hf": 0.1}}, "Si_O_Si_bridges": 39, "oxygens_on_one_Si": 18, "O_O_bonds": 0}, "structure_from_the_learned_potentials": {"cell_angstrom": [10.5, 10.5, 29.0], "elements": "O O Si O O O O O O O Si O O O Si Si O O Si Si O O Si Si O O Si O Si Si O Si Si Si Si Si O Si Si O Si O Si O O O O O Si O O O O O O Si O O O O O O O Si O O Si O O O O O O Hf Hf Hf O O O Hf O O O O O Hf O O O Hf Hf Hf O O O Hf O O O O O Hf O O O O O O O Hf O O O O Hf O Hf O O Hf Hf O O O Hf O O O O O Hf O Hf Hf Hf Hf O Hf O O O Hf O Hf Dy O Dy Dy O Gd O Dy Dy O O O O O Gd O Dy O O O", "tags": "10100010110100101111011010000011100011111111101011110000100000100001011122112221211122111112122221211212212122121111121221112222222111121112222111111111111111111111", "positions_angstrom": [[8.57, 8.642, 9.986], [10.096, 2.97, 5.941], [1.149, 10.188, 11.145], [10.276, 7.886, 8.064], [8.275, 9.634, 7.421], [0.673, 5.413, 7.183], [8.288, 5.085, 10.197], [6.567, 9.819, 5.276], [1.302, 6.295, 9.618], [1.003, 1.211, 11.578], [7.968, 6.648, 6.29], [8.274, 4.016, 16.395], [10.433, 0.871, 7.486], [6.603, 4.826, 8.282], [6.897, 4.872, 16.272], [10.237, 1.318, 5.931], [0.865, 3.192, 13.244], [9.263, 1.594, 12.866], [6.705, 2.621, 11.114], [2.419, 5.507, 10.504], [8.426, 7.992, 5.434], [6.234, 1.095, 11.361], [0.7, 1.563, 16.632], [3.906, 7.888, 7.84], [3.667, 6.45, 10.97], [9.047, 0.356, 5.307], [1.273, 0.52, 8.317], [5.052, 3.951, 6.461], [8.095, 9.594, 5.808], [8.754, 8.41, 8.373], [5.867, 4.039, 10.696], [4.821, 7.598, 10.639], [3.164, 2.528, 9.625], [2.573, 0.771, 5.777], [4.541, 2.48, 6.911], [5.128, 10.182, 5.941], [2.385, 9.412, 11.799], [10.494, 2.325, 12.198], [8.946, 8.617, 11.593], [9.405, 7.221, 12.343], [6.704, 5.23, 9.845], [5.084, 8.657, 11.771], [1.849, 4.45, 13.369], [2.862, 4.121, 9.869], [1.72, 5.342, 11.964], [2.347, 10.496, 7.212], [10.277, 1.646, 18.106], [4.578, 6.407, 7.691], [9.056, 3.673, 9.86], [10.179, 3.364, 10.959], [6.115, 6.669, 10.227], [7.896, 2.54, 10.014], [7.896, 7.128, 7.859], [5.435, 1.147, 6.623], [3.135, 2.264, 6.115], [9.962, 4.317, 6.903], [7.907, 9.28, 12.666], [4.354, 2.448, 8.518], [2.32, 7.533, 7.601], [6.473, 6.124, 5.933], [8.878, 5.3, 6.18], [1.109, 0.936, 5.096], [4.228, 8.394, 9.331], [0.96, 6.769, 8.077], [9.624, 3.639, 8.35], [4.681, 8.892, 6.826], [5.628, 5.337, 7.084], [1.826, 1.919, 8.921], [3.78, 10.468, 5.017], [10.402, 9.341, 11.74], [3.59, 1.759, 10.936], [1.055, 9.998, 9.527], [5.704, 5.634, 21.972], [6.959, 2.132, 23.554], [8.405, 3.868, 18.445], [5.974, 2.121, 19.808], [8.427, 5.636, 22.159], [5.705, 2.133, 21.971], [5.667, 0.384, 23.928], [3.128, 7.545, 18.467], [5.665, 7.389, 23.928], [2.348, 1.231, 16.806], [1.298, 5.629, 14.338], [3.348, 3.906, 13.692], [0.412, 3.885, 23.92], [9.543, 7.385, 22.446], [4.68, 2.141, 18.098], [7.054, 0.316, 20.108], [7.129, 3.916, 20.06], [3.175, 0.486, 18.656], [8.464, 0.251, 18.636], [6.961, 9.131, 23.554], [7.543, 2.029, 18.316], [3.179, 2.135, 22.168], [5.707, 9.13, 21.97], [9.541, 3.885, 22.446], [0.413, 0.384, 23.921], [9.756, 7.443, 20.342], [8.429, 9.134, 22.16], [4.579, 3.862, 20.269], [6.437, 6.29, 13.199], [4.291, 7.387, 22.458], [1.769, 0.244, 20.154], [8.108, 7.383, 23.976], [2.853, 3.885, 23.98], [6.963, 7.299, 19.555], [5.665, 3.887, 23.929], [2.349, 2.418, 19.229], [8.106, 3.885, 23.972], [1.704, 9.134, 23.553], [9.955, 3.789, 20.166], [0.411, 7.384, 23.921], [1.879, 9.368, 18.118], [0.04, 0.253, 15.977], [5.804, 5.68, 19.821], [0.519, 3.031, 16.078], [0.61, 1.964, 19.941], [0.455, 5.629, 21.964], [9.618, 5.614, 18.22], [1.705, 5.632, 23.552], [6.96, 5.635, 23.553], [4.541, 7.444, 20.349], [4.541, 0.495, 20.259], [7.157, 9.382, 18.012], [9.542, 0.386, 22.448], [3.177, 9.137, 22.168], [2.852, 0.385, 23.983], [3.177, 5.636, 22.166], [0.452, 2.133, 21.966], [8.108, 0.383, 23.975], [4.293, 0.386, 22.459], [1.52, 8.689, 14.541], [0.686, 8.823, 16.263], [0.574, 9.085, 19.812], [5.889, 9.083, 19.747], [4.293, 3.887, 22.456], [9.728, 0.341, 20.305], [3.444, 3.944, 18.462], [1.744, 7.376, 19.894], [0.454, 9.13, 21.966], [8.425, 2.134, 22.159], [1.706, 2.134, 23.552], [2.851, 7.385, 23.981], [0.334, 5.77, 19.866], [8.294, 7.459, 17.698], [6.681, 4.989, 17.943], [5.458, 4.557, 13.14], [7.33, 0.94, 13.335], [7.007, 3.066, 12.661], [4.297, 0.143, 12.14], [4.379, 9.198, 18.362], [4.059, 2.478, 15.527], [1.012, 5.082, 16.467], [9.789, 9.132, 18.227], [1.707, 4.932, 18.726], [3.051, 4.085, 16.551], [9.531, 7.796, 15.808], [5.114, 1.047, 14.09], [1.168, 7.58, 12.875], [4.294, 5.846, 18.42], [7.947, 7.355, 14.046], [1.855, 7.133, 16.964], [5.773, 4.087, 15.391], [7.16, 6.446, 15.943]]}, "structure_after_r2SCAN": {"cell_angstrom": [10.5, 10.5, 29.0], "elements": "O O Si O O O O O O O Si O O O Si Si O O Si Si O O Si Si O O Si O Si Si O Si Si Si Si Si O Si Si O Si O Si O O O O O Si O O O O O O Si O O O O O O O Si O O Si O O O O O O Hf Hf Hf O O O Hf O O O O O Hf O O O Hf Hf Hf O O O Hf O O O O O Hf O O O O O O O Hf O O O O Hf O Hf O O Hf Hf O O O Hf O O O O O Hf O Hf Hf Hf Hf O Hf O O O Hf O Hf Dy O Dy Dy O Gd O Dy Dy O O O O O Gd O Dy O O O", "tags": "10100010110100101111011010000011100011111111101011110000100000100001011122112221211122111112122221211212212122121111121221112222222111121112222111111111111111111111", "positions_angstrom": [[8.463, 8.651, 9.957], [10.096, 2.97, 5.941], [1.049, 10.06, 11.124], [10.276, 7.886, 8.064], [8.275, 9.634, 7.421], [0.673, 5.413, 7.183], [8.239, 4.966, 10.241], [6.567, 9.819, 5.276], [1.247, 6.319, 9.634], [1.012, 1.073, 11.639], [7.968, 6.648, 6.29], [7.759, 3.906, 16.261], [10.433, 0.871, 7.486], [6.603, 4.826, 8.282], [6.394, 4.783, 16.116], [10.237, 1.318, 5.931], [0.628, 3.058, 13.239], [9.13, 1.379, 12.695], [6.648, 2.464, 11.017], [2.348, 5.47, 10.475], [8.426, 7.992, 5.434], [6.167, 0.938, 11.273], [0.088, 1.34, 16.452], [3.906, 7.888, 7.84], [3.586, 6.384, 11.0], [9.047, 0.356, 5.307], [1.273, 0.52, 8.317], [5.052, 3.951, 6.461], [8.095, 9.594, 5.808], [8.754, 8.41, 8.373], [5.816, 3.899, 10.616], [4.767, 7.509, 10.676], [3.162, 2.568, 9.614], [2.573, 0.771, 5.777], [4.541, 2.48, 6.911], [5.128, 10.182, 5.941], [2.265, 9.24, 11.762], [10.389, 2.148, 12.136], [8.789, 8.582, 11.56], [9.17, 7.157, 12.288], [6.662, 5.148, 9.865], [5.017, 8.544, 11.841], [1.626, 4.308, 13.306], [2.826, 4.165, 9.72], [1.606, 5.168, 11.886], [2.347, 10.496, 7.212], [9.67, 1.385, 17.933], [4.578, 6.407, 7.691], [9.004, 3.573, 9.829], [10.139, 3.171, 10.884], [6.049, 6.579, 10.242], [7.848, 2.424, 9.927], [7.896, 7.128, 7.859], [5.435, 1.147, 6.623], [3.135, 2.264, 6.115], [9.962, 4.317, 6.903], [7.728, 9.225, 12.617], [4.354, 2.448, 8.518], [2.32, 7.533, 7.601], [6.473, 6.124, 5.933], [8.878, 5.3, 6.18], [1.109, 0.936, 5.096], [4.215, 8.346, 9.361], [0.96, 6.769, 8.077], [9.624, 3.639, 8.35], [4.681, 8.892, 6.826], [5.628, 5.337, 7.084], [1.837, 1.886, 8.963], [3.78, 10.468, 5.017], [10.266, 9.257, 11.692], [3.6, 1.932, 10.997], [1.002, 9.971, 9.501], [5.066, 5.437, 21.756], [6.32, 1.935, 23.338], [7.819, 3.696, 18.294], [5.354, 1.934, 19.61], [7.789, 5.439, 21.943], [5.066, 1.935, 21.756], [5.028, 0.186, 23.713], [2.533, 7.333, 18.31], [5.027, 7.192, 23.712], [1.722, 0.996, 16.662], [1.008, 5.478, 14.243], [3.098, 3.736, 13.634], [-0.226, 3.687, 23.704], [8.905, 7.187, 22.231], [4.098, 1.971, 17.896], [6.424, 0.131, 19.916], [6.49, 3.735, 19.858], [2.535, 0.277, 18.468], [7.849, 0.064, 18.466], [6.323, 8.934, 23.338], [6.961, 1.856, 18.156], [2.541, 1.938, 21.952], [5.069, 8.932, 21.754], [8.903, 3.687, 22.23], [-0.226, 0.186, 23.705], [9.131, 7.249, 20.138], [7.79, 8.936, 21.944], [3.955, 3.669, 20.068], [6.223, 5.945, 13.017], [3.653, 7.19, 22.242], [1.135, 0.046, 19.955], [7.47, 7.185, 23.761], [2.215, 3.687, 23.764], [6.325, 7.131, 19.412], [5.027, 3.689, 23.713], [1.736, 2.204, 19.049], [7.468, 3.687, 23.756], [1.065, 8.936, 23.338], [9.328, 3.585, 19.958], [-0.227, 7.187, 23.705], [1.273, 9.144, 17.967], [-0.58, 0.024, 15.791], [5.187, 5.491, 19.62], [-0.13, 2.821, 15.948], [-0.007, 1.756, 19.74], [-0.184, 5.431, 21.748], [9.028, 5.436, 18.066], [1.067, 5.435, 23.336], [6.322, 5.437, 23.337], [3.897, 7.251, 20.141], [3.917, 0.311, 20.05], [6.549, 9.194, 17.844], [8.904, 0.188, 22.232], [2.538, 8.94, 21.952], [2.214, 0.188, 23.767], [2.539, 5.439, 21.95], [-0.187, 1.935, 21.75], [7.47, 0.186, 23.759], [3.654, 0.188, 22.243], [1.103, 8.544, 14.509], [0.133, 8.606, 16.149], [-0.048, 8.88, 19.629], [5.265, 8.904, 19.549], [3.655, 3.689, 22.241], [9.099, 0.146, 20.119], [2.81, 3.738, 18.282], [1.113, 7.177, 19.707], [-0.185, 8.932, 21.75], [7.786, 1.936, 21.944], [1.067, 1.936, 23.336], [2.213, 7.187, 23.765], [-0.268, 5.586, 19.672], [7.705, 7.261, 17.571], [6.162, 4.909, 17.779], [5.203, 4.228, 12.975], [7.217, 0.83, 13.317], [6.91, 2.895, 12.582], [4.172, 0.093, 12.067], [3.76, 9.002, 18.177], [3.701, 2.345, 15.42], [0.407, 4.875, 16.286], [9.178, 8.948, 18.048], [1.101, 4.722, 18.558], [2.438, 3.838, 16.376], [9.045, 7.515, 15.671], [4.9, 1.001, 13.987], [0.952, 7.428, 12.795], [3.691, 5.629, 18.226], [7.541, 7.238, 13.871], [1.26, 6.909, 16.84], [5.297, 3.938, 15.276], [6.625, 6.349, 15.763]]}, "notes_on_the_results": {"known_limit": "Where our DFT code holds a lanthanide's 4f shell in the core, it uses pslibrary's PAW files with an added f projector. That projector was set by agreement with VASP, so a repeat in VASP isn't wholly independent. "}, "run_times": ["melt and quench of 2 cells with the learned potential PET-MAD, 64 runs (164 atoms): 3,601 to 6,739 s each on 4 vCPUs (AMD EPYC).", "r²SCAN relaxation in VASP, 128 runs (164 atoms): 1,107 to 6,938 s each on 16 vCPUs (AMD EPYC, Intel Xeon).", "HSE06 single point in VASP, 4 runs (164 atoms): 1,391 to 2,169 s each on 16 vCPUs (AMD EPYC, Intel Xeon)."]}